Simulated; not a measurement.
{"formula": "(H3O)HSO4", "space_group": "P2_12_12_1", "property": "relaxed structure and formation energy", "method": {"name": "r²SCAN+rVV10", "program": "dft", "known_error": "On molecular and organic crystals with hydrogen in our tests, none with a Hubbard U, it put 14 formation energies 0.1 eV per atom below their measured enthalpies, and made volumes 5% too small, on average. Its competing phases and elements may have used any of our builds. Put on one zero, their energies agreed within 0.13 meV per atom in nine of ten, but about one magnetic run in fifty ended in another state."}, "notes": ["A learned potential took the relaxation's first steps, and DFT finished it. No distortion of lower symmetry was looked for, except any that an order of spins or orbitals brings, so the crystal may be unstable against one.", "The hull is built from a list of measured and predicted phases of these elements, in the same method. Most of those were relaxed by a learned potential and then loosely by DFT, which in a few left the potential's cell as it was.", "The formation energy leaves out zero-point energy, which matters with so much hydrogen.", "The cohesive energy is relative to free atoms, and not to free molecules.", "A label such as H1 counts that element's sites, in the structure's order.", "In a crystal of molecules, the gap in r²SCAN+rVV10 was typically 35 to 45% narrower than by G₀W₀ in our tests."], "values": {"formation_energy_eV_per_atom": -1.212, "energy_above_hull_meV_per_atom": 0, "cohesive_energy_eV_per_atom": 3.88, "band_gap_eV": 6.64, "gap_is_direct": false, "least_direct_gap_eV": 6.68, "density_g_per_cm3": 2.21, "volume_Å3_per_atom": 8.73, "magnetic_order": "none", "dimensions_of_bonding": 0, "is_polar": false, "nearest_neighbours_Å": {"H–O": 0.99, "S–O": 1.45}, "neighbours": {"H1 and H3": "1 O at 0.99 to 1.01 Å, facing 1 O at 1.61 to 1.62 Å (O–H···O 169 to 170°)", "H2": "1 O at 0.99 Å, facing 1 O at 1.85 Å (O–H···O 152°)", "H4": "1 O at 1.03 Å, facing 1 O at 1.50 Å (O–H···O 170°)", "S": "4 O (1 at 1.45, 2 at 1.46 and 1 at 1.57 Å)", "O1, O2 and O4": "1 S at 1.45 to 1.46 Å", "O3": "3 H (1 at 0.99, 1 at 1.01 and 1 at 1.03 Å)", "O5": "1 H at 0.99 Å and 1 S at 1.57 Å"}, "lowest_mixture_of_other_formulas": [{"formula": "H2SO4", "space_group": "P2_1/c", "share_of_atoms": 0.525, "formation_energy_eV_per_atom": -1.233, "structure_is_from": "the Materials Project"}, {"formula": "(H5O2)2(SO4)", "space_group": "P-42_1c", "share_of_atoms": 0.475, "formation_energy_eV_per_atom": -1.153, "structure_is_from": "the Materials Project"}], "energy_above_that_mixture_meV_per_atom": -17}, "measured": ["Measured on H4SO5 (P21/c): volume 9.63 Å³/atom (160 K, diffraction)."], "structure": {"cell": {"a": 6.904, "b": 6.402, "c": 7.901}, "sites": [["H", "4a", 0.1222, 0.0453, 0.4722], ["H", "4a", 0.138, 0.6497, 0.6819], ["H", "4a", 0.152, -0.0048, 0.0366], ["H", "4a", 0.1964, 0.1324, 0.6626], ["S", "4a", 0.1755, 0.5504, 0.3146], ["O", "4a", 0.0415, 0.5549, 0.174], ["O", "4a", 0.08, 0.52, 0.4784], ["O", "4a", 0.2083, 0.0199, 0.5708], ["O", "4a", 0.1933, 0.2697, 0.816], ["O", "4a", 0.1939, 0.6495, 0.7968]], "relaxed_in": "r²SCAN+rVV10", "before_relaxation": {"source": "a calculated one from the Materials Project", "space_group": "P2_12_12_1", "cell": {"a": 6.912, "b": 6.969, "c": 7.861}, "sites": [["H", "4a", 0.1166, 0.0368, 0.4803], ["H", "4a", 0.149, 0.6008, 0.6539], ["H", "4a", 0.1593, 0.0134, 0.0489], ["H", "4a", 0.1956, 0.1182, 0.669], ["S", "4a", 0.1684, 0.5761, 0.2999], ["O", "4a", 0.034, 0.5939, 0.1604], ["O", "4a", 0.0717, 0.5385, 0.4623], ["O", "4a", 0.2019, 0.0106, 0.5804], ["O", "4a", 0.2017, 0.2595, 0.8122], ["O", "4a", 0.205, 0.6056, 0.7712]]}}, "notes_on_the_results": {"notes": ["The strongest bonds, judged by their lengths, form separate HSO₄ and H₃O groups, and the shortest contact between those is H–O at 1.50 Å. Between atoms other than H it is O–O at 2.51 Å.", "The formation energy is relative to H₂ molecules, orthorhombic S₈ and O₂ molecules.", "Another structure of this formula, a measured one (COD 2005681) in space group P2_1/c, lies 2 meV per atom below the crystal, which counts as a tie, and its volume is about 6% larger.", "No moments survive from a start with parallel spins.", "The band gap is indirect, from a point near k = (0.39, 0, 0) to Γ. The least direct gap lies at Γ. Here k is in the reciprocal axes of the conventional cell."]}, "run_times": {"relaxation_and_ground_state": ["The learned potential PET-MAD, first guess at the structure, which DFT may not use (40 atoms): 18 s on 4 vCPUs (AMD EPYC).", "r²SCAN+rVV10 single point (40 atoms, 36 k-points, spin-polarised): 12 s on 16 vCPUs (AMD EPYC).", "r²SCAN+rVV10 relaxation, 3 runs (40 atoms): from 12 s (36 k-points, 2 steps) to 24 s (36 k-points, 13 steps) on 16 vCPUs (AMD EPYC), summing to 52 s.", "r²SCAN+rVV10 single point with band energies, 2 runs (40 atoms, 36 k-points): 7 s (bands at 11 k-points) and 12 s (bands at 56 k-points) on 16 vCPUs (AMD EPYC).", "Together these used 23 vCPU-minutes."]}}